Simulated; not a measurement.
{"formula": "PrFeSb3", "space_group": "Pbcm", "property": "magnetic ground state among collinear orders", "method": {"name": "r²SCAN", "program": "our DFT code", "known_error": "On metals of V to Ni other than oxides and halides in our tests, it told rightly whether a magnet has a net moment or is an antiferromagnet in 82 of 96, made strong magnets' net moments 14% too large on average, and gave moments to 13 of 22 that have no magnetic order. Its competing phases and elements may have used any of our builds. Put on one zero, their energies agreed within 0.13 meV per atom in nine of ten, but about one magnetic run in fifty ended in another state."}, "notes": ["The moments are spins alone, and a site's is that within a sphere whose radius is about 0.4 of its atom's shortest bond.", "A label such as Pr1 counts that element's sites, in the structure's order.", "Pr is calculated as trivalent, with its 4f electrons held in the core, so their moment and levels are left out. Its PAW file is pslibrary's, regenerated with an added f projector that was set by agreement with VASP.", "r²SCAN puts the magnetic metals Cr, Fe and Co too low in energy beside many of their compounds, so one that has been made can seem unstable, most of all where that element is among its competing phases.", "Plain r²SCAN's moments in the antiferromagnetic metals that we tested were about right where the measured ones are large, but 1 to 2 μB too high where those are about 2 μB or less. Plain r²SCAN also gives moments, small or large, to many metals that have no magnetic order.", "It has no run with spin–orbit coupling, since our DFT code can't add it with our PAW files that hold 4f electrons in the core, and we run VASP with it for magnetic cells of at most 48 atoms, where this one has 80."], "caution": "Some of these results are doubtful; see the notes after them.", "values": {"magnetic_order_without_4f_moments": "antiferromagnetic", "kind_of_order_is_decided_in_this_method": true, "net_moment_without_4f_moments_μB_per_formula_unit": 0.0, "site_moments_without_4f_moments_μB": {"Pr1": [0.04, -0.04], "Fe": [2.61, -2.61], "Sb1": [0.03, -0.03], "Sb2": [0.04, -0.04]}, "list_of_orders": [{"order": "spins opposed in none of the Fe–Fe pairs at 2.55 Å, all at 4.04 Å, none at 4.33 Å and all at 11.05 Å", "energy_meV_per_magnetic_atom": -65}, {"order": "the ground state's order (spins opposed in none of the Fe–Fe pairs at 2.55 Å, all at 4.04 Å, none at 4.33 Å and none at 11.05 Å)", "energy_meV_per_magnetic_atom": -62}, {"order": "spins opposed in none of the Fe–Fe pairs at 2.55 Å, all at 4.04 Å, all at 4.33 Å and all at 11.05 Å", "energy_meV_per_magnetic_atom": -38}, {"order": "spins opposed in none of the Fe–Fe pairs at 2.55 Å, all at 4.04 Å, all at 4.33 Å and none at 11.05 Å", "energy_meV_per_magnetic_atom": -33}, {"order": "parallel spins", "energy_meV_per_magnetic_atom": 0}, {"order": "spins opposed in all of the Fe–Fe pairs at 2.55 Å, all at 4.04 Å, none at 4.33 Å and all at 11.05 Å", "energy_meV_per_magnetic_atom": 81}]}, "structure": {"cell": {"a": 13.081, "b": 6.294, "c": 12.233}, "sites": [["Pr", "4c", 0.1982, 0.25, 0], ["Pr", "4d", 0.1907, 0.7198, 0.25], ["Fe", "8e", 0.4033, 0.5479, 0.6453], ["Sb", "4c", 0.47, 0.25, 0], ["Sb", "4c", 0.72, 0.25, 0], ["Sb", "4d", 0.2795, 0.2226, 0.25], ["Sb", "4d", 0.4354, 0.5893, 0.25], ["Sb", "8e", 0.0026, 0.5138, 0.6229]], "relaxed_in": "r²SCAN", "starting_structure": "a measured one from the Crystallography Open Database"}, "ground_state": {"method": "r²SCAN", "program": "our DFT code", "energy_above_hull_meV_per_atom": 53}, "notes_on_the_results": {"notes": ["By their coarse meshes of k-points, the list's energies can be several meV off.", "Its volume ends 5% larger than in the measured structure from which it began, which is beyond the usual error.", "Spins are parallel out to 2.56 Å, and opposed in all of the Fe–Fe pairs at 4.04 Å and in none at 4.37 Å. The spins form (100) layers 2.5 to 10.6 Å apart, two up and two down.", "This is the lowest state found from 39 collinear starts. The list's distances and energies, per Fe, are from rougher runs with fewer k-points, on the structure relaxed from parallel spins. With the two compared states relaxed and with the full k-points, this state lies 64 meV per Fe below parallel spins. The order that is lowest in the list ends 1.1 meV per Fe above this one. The list leaves out further states, from −23 up."]}}